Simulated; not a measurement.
{"formula": "Ti2CuAu2", "space_group": "C2/m", "property": "electric field gradients and quadrupole couplings", "method": {"name": "r²SCAN", "program": "dft", "known_error": "These runs use the DFT code's usual PAW data, as the ground state did."}, "notes": ["The gradients are for atoms at rest. Vzz is the tensor's principal value of largest size. A coupling is the size of eQVzz/h, for the isotope's tabulated quadrupole moment Q (Stone, IAEA, INDC(NDS)-0833, 2021). A site's number counts its element's sites in the structure's order.", "Spin–orbit coupling is left out, which can move the gradients at and beside Au. In our tests it moved some heavy elements' by next to nothing, and Bi's in Bi₂Se₃ by over half.", "The gradients are those of the magnetic state, whose order, uneven filling of the orbitals or slight distortion can give a site a gradient or an asymmetry that the structure's symmetry forbids. Where it makes a site's atoms differ, the largest is given. An NQR line leaves out the hyperfine field of that order, which would split it.", "The remaining notes are on the crystal's structure and ground state.", "r²SCAN can give a metal moments that are too large, or that the real one lacks, and can choose the wrong order."], "caution": "Some of these results are doubtful; see the notes after them.", "structure": {"cell": {"a": 9.109, "b": 3.11, "c": 11.366, "beta": 99.29}, "sites": [["Ti", "4i", 0.0534, 0, 0.3511], ["Ti", "4i", 0.1479, 0, 0.0642], ["Cu", "4i", 0.2526, 0, 0.7469], ["Au", "4i", 0.3492, 0, 0.4408], ["Au", "4i", 0.4419, 0, 0.1534]], "relaxed_in": "r²SCAN", "starting_structure": "a calculated one from the Alexandria database"}, "values": {"sites": {"Ti1": {"Vzz_1e21_V_per_m2": -1.77, "asymmetry": 0.66, "isotope": "49Ti", "quadrupole_coupling_size_MHz": 10.6, "highest_NQR_line_MHz": 2.16}, "Ti2": {"Vzz_1e21_V_per_m2": 1.49, "asymmetry": 0.03, "isotope": "49Ti", "quadrupole_coupling_size_MHz": 8.92, "highest_NQR_line_MHz": 1.91}, "Cu": {"Vzz_1e21_V_per_m2": -0.39, "asymmetry": 0.43, "isotope": "63Cu", "quadrupole_coupling_size_MHz": 2.05, "highest_NQR_line_MHz": 1.06}, "Au1": {"Vzz_1e21_V_per_m2": -6.98, "asymmetry": 0.05, "Vzz_axis": "at 42° to its shortest bond (to Cu)", "isotope": "197Au", "quadrupole_coupling_size_MHz": 92.3, "highest_NQR_line_MHz": 46.2}, "Au2": {"Vzz_1e21_V_per_m2": -13.6, "asymmetry": 0.39, "Vzz_axis": "at 38° to its shortest bond (to Ti)", "isotope": "197Au", "quadrupole_coupling_size_MHz": 180, "highest_NQR_line_MHz": 92.1}}}, "ground_state": {"method": "r²SCAN", "program": "dft", "energy_above_hull_meV_per_atom": 44, "magnetic_order": "antiferromagnetic"}, "notes_on_the_results": {"notes": ["By Löwdin's projections in the DFT code, Au1's d orbitals hold 9.60 electrons, and dxy + dx²−y² − (dxz + dyz)/2 − dz² is +0.04, with z along the axis of Vzz; Au2's d orbitals hold 9.56 electrons, and dxy + dx²−y² − (dxz + dyz)/2 − dz² is +0.04, with z along the axis of Vzz. These counts move charge from anions to cations, so they compare only between sites with like neighbours, and to about 0.03 electron. A positive imbalance makes Vzz more positive, but uneven p orbitals, which aren't counted, often outweigh it.", "The gradient at Au1 and Au2 is less sure than the known error says. Those of linear gold(I) were 11 to 38% too small, and those of square-planar gold(III) up to 1.9 mm/s off, most of all where the measured one is near zero.", "At Ti1, Ti2 and Cu, a coarser mesh of k-points may change the gradient by up to a quarter, or by 0.04 × 10²¹ V/m² where it is small."]}, "run_times": {"this_property": ["r²SCAN single point with electric field gradients (20 atoms, 560 k-points, spin-polarised): 4.3 min on 16 vCPUs (Intel Xeon).", "r²SCAN single point with electric field gradients on a coarser k-mesh as a check (20 atoms, 300 k-points, spin-polarised): 71 s on 16 vCPUs (Intel Xeon).", "r²SCAN single point (20 atoms, 324 k-points, spin-polarised): 2.3 min on 16 vCPUs (AMD EPYC).", "Together these used 2.1 vCPU-hours."]}}